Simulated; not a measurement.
{"material": "amorphous SiO₂/largely crystalline HfO₂ with an oxide layer of 75% Sn and 25% Nb", "family": "dipole layers between amorphous silica and largely crystalline hafnia", "design": {"dopant": "Sn", "codopant": "Nb", "share": 25}, "added_cations_1e14_per_cm2": {"Nb": 1.81, "Sn": 5.44}, "method": "Learned potentials made this structure. NEP89 quenched the two films, and PET-MAD relaxed them, and then, with every mass set to 25 u, melted the middle of the stack at 5000 K, held it at 3200 K for 4.5 ps, cooled it to 1400 K in 9 ps and then to 100 K, and relaxed it. r²SCAN at 500 eV (PAW, Γ point, dipole correction) then relaxed it for up to 12 steps, towards 0.12 eV/Å. Atoms tagged 0 stayed where the potentials put them, and those tagged 2 moved as one body. The undoped stacks' and crystalline oxides' values were calculated beforehand in the DFT code, with the same PAW files. A threshold shift is the vacuum step of a blank, which is the same stack with a layer of HfO₂, less this stack's.", "check_against_measurements": "This method missed its check: for six elements, differences between mean shifts were 0.32 V off, where 0.25 was allowed and predicting no change gives 0.44. That supports a large change's direction, and not its size. The other quantities are unchecked. No measured shift was compared for Nb. No measured shift was compared for Sn.", "limits": "There is no silicon channel, gate metal or fixed charge, and the layer was put at the interface by hand. The potentials have no explicit long-range electrostatics. PET-MAD's energies favour large dipoles more than r²SCAN's do, so it probably exaggerates differences between layers. The slab's free faces can set its gap. The melt's height is fixed by an assumed volume for each oxide, which the added thickness mostly repeats.", "note": "This is one small glass. Its step scatters from glass to glass by 0.6 to 1.2 V, depending on the layer, so only the mean of many is a prediction. A state's shares are as the DFT code divides it among the atoms, and another division would give other shares.", "zero_of_the_shifts": "The blank only adds HfO₂ to HfO₂, which should shift nothing, yet its vacuum step lies 0.26 ± 0.05 V from that of the stack with no layer, for an unknown cause. So the zero of these shifts is unsure by about that much, and those from the blank were mostly more negative than the measured ones. This layer's mean shift is negative from the blank and positive from the stack with no layer, so the calculation doesn't show which way it moves a threshold.", "threshold_shift_of_all_cells_V": {"mean": -0.129, "standard_error": 0.076, "cells": 112, "mean_from_the_stack_with_no_layer": 0.129}, "r2SCAN": {"vacuum_step_hafnia_less_silica_eV": -1.962, "slab_gap_eV": 2.444, "highest_filled_state_shares": {"O": 0.95, "Si": 0.02, "Hf": 0.0, "Nb": 0.02, "Sn": 0.01}, "lowest_empty_state_shares": {"O": 0.57, "Si": 0.02, "Hf": 0.05, "Nb": 0.1, "Sn": 0.27}, "threshold_shift_V": 0.282, "largest_force_left_eV_per_angstrom": 0.1, "dopants": {"Nb": {"effective_coordination_number": 4.02, "oxygen_bond_angstrom": 1.858, "share_of_its_oxygens_on_Si": 0.5, "share_of_its_oxygens_on_Hf": 0.38}, "Sn": {"effective_coordination_number": 4.43, "oxygen_bond_angstrom": 1.971, "share_of_its_oxygens_on_Si": 0.36, "share_of_its_oxygens_on_Hf": 0.5}}, "Si_O_Si_bridges": 40, "oxygens_on_one_Si": 17, "O_O_bonds": 0}, "structure_from_the_learned_potentials": {"cell_angstrom": [10.5, 10.5, 30.0], "elements": "O O Si O O Si O Si Si O O O Si O O O O O O O O O O Si O O O O O Si Si O Si Si O O O O Si O O O O Si Si O Si Si Si O O Si Si O Si O O O Si O O O Si O Si O O Si O O O Si O O Hf O O O Hf O Hf O O O O O O Hf O O Hf O O O O O Hf O Hf O Hf O Hf O Hf Hf O Hf Hf Hf O Hf O O Hf O O Hf O Hf O Hf O O O O O O O O Hf Hf O Hf O O O O Hf O Hf O O O O Nb O O O O Sn O O O O O O O O O O Sn O Nb Sn O Sn Sn Sn", "tags": "1011100100000111101111000110011001011110001000101000001011010010000110101212212112111221121111211222112222122221212121221122122111121112222112121111111111111111111111111", "positions_angstrom": [[6.708, 6.75, 11.224], [4.267, 9.809, 8.991], [2.8, 2.614, 10.6], [1.661, 0.776, 13.416], [5.686, 0.846, 17.473], [1.011, 0.326, 6.943], [6.202, 9.382, 7.07], [6.148, 9.668, 12.493], [4.406, 6.244, 7.412], [1.91, 1.123, 5.842], [3.037, 5.492, 7.803], [6.726, 3.792, 5.383], [10.164, 8.204, 6.831], [1.138, 6.462, 10.094], [5.159, 0.252, 11.75], [4.455, 2.633, 10.714], [9.073, 3.752, 11.427], [7.624, 4.59, 7.801], [2.294, 9.023, 10.666], [1.894, 5.872, 12.945], [9.998, 5.549, 13.267], [2.184, 3.754, 9.607], [8.337, 10.475, 8.061], [10.288, 6.881, 9.372], [7.386, 8.302, 9.109], [0.013, 2.943, 13.515], [7.433, 9.2, 11.583], [5.408, 3.419, 7.664], [9.9, 5.67, 8.366], [0.747, 6.426, 14.064], [5.368, 6.838, 12.138], [10.489, 1.35, 7.649], [3.357, 1.663, 6.369], [9.496, 4.08, 12.969], [8.288, 2.269, 6.729], [2.369, 2.963, 14.755], [2.502, 1.077, 10.235], [7.06, 1.94, 11.45], [7.706, 7.887, 10.627], [9.252, 4.658, 5.879], [2.946, 2.609, 7.65], [0.332, 9.541, 6.218], [4.051, 6.636, 11.283], [2.288, 4.052, 7.978], [7.985, 3.82, 6.41], [8.599, 2.178, 9.365], [7.942, 2.98, 10.578], [4.647, 9.438, 7.45], [2.736, 10.117, 9.568], [0.233, 6.815, 6.196], [1.908, 10.267, 8.168], [6.268, 4.406, 8.654], [8.918, 1.454, 7.967], [4.84, 5.424, 6.046], [1.565, 2.4, 13.452], [10.433, 8.205, 8.445], [0.901, 8.014, 13.319], [6.76, 4.004, 10.116], [7.622, 9.087, 7.724], [9.187, 7.239, 10.548], [4.16, 0.255, 6.596], [5.475, 5.844, 8.621], [7.702, 8.555, 17.721], [4.175, 7.852, 7.202], [10.364, 5.351, 6.834], [8.543, 8.26, 6.671], [1.026, 4.237, 6.977], [5.457, 1.843, 11.705], [2.229, 2.93, 12.079], [4.233, 2.712, 5.452], [2.035, 6.346, 15.28], [5.255, 3.833, 6.068], [8.083, 6.976, 17.896], [6.753, 0.819, 24.557], [7.134, 2.589, 20.478], [6.756, 4.318, 24.567], [1.502, 0.817, 24.558], [5.339, 8.305, 12.858], [2.797, 9.559, 24.189], [8.001, 3.899, 13.731], [7.807, 6.2, 20.055], [9.523, 2.567, 22.798], [5.62, 0.927, 20.716], [1.32, 9.211, 16.0], [2.929, 0.994, 20.619], [9.194, 7.819, 24.61], [6.801, 6.065, 22.605], [9.752, 5.893, 17.207], [5.507, 7.983, 21.01], [6.798, 9.568, 22.6], [1.177, 6.272, 20.181], [5.863, 6.002, 19.203], [0.644, 4.138, 17.074], [9.383, 10.145, 13.919], [6.802, 2.575, 22.603], [8.16, 0.479, 20.615], [9.689, 2.626, 17.316], [1.55, 6.063, 22.605], [2.8, 2.562, 24.191], [6.754, 7.82, 24.559], [6.618, 9.615, 20.513], [8.174, 2.232, 18.633], [8.049, 9.565, 24.184], [4.27, 9.561, 22.798], [0.136, 0.816, 23.084], [8.05, 2.565, 24.188], [0.466, 1.475, 16.169], [8.05, 6.066, 24.19], [2.798, 6.06, 24.193], [0.135, 7.816, 23.085], [3.943, 7.813, 24.616], [4.32, 1.124, 18.95], [3.948, 4.311, 24.617], [5.416, 3.934, 21.051], [5.384, 7.813, 23.088], [2.948, 1.119, 17.338], [4.272, 6.063, 22.805], [2.26, 2.982, 16.696], [1.501, 7.812, 24.561], [0.139, 4.316, 23.088], [0.912, 4.327, 20.805], [2.211, 9.602, 20.641], [9.194, 0.813, 24.609], [9.521, 9.567, 22.792], [2.816, 7.72, 20.548], [3.942, 0.808, 24.611], [1.552, 2.572, 22.604], [9.741, 5.989, 19.449], [8.569, 4.267, 16.965], [0.379, 0.651, 21.002], [4.455, 7.629, 19.288], [5.389, 4.315, 23.092], [3.129, 5.827, 19.22], [1.493, 2.412, 20.414], [5.737, 2.98, 18.815], [4.274, 2.565, 22.804], [1.548, 9.564, 22.602], [9.198, 4.314, 24.611], [5.384, 0.813, 23.086], [8.198, 8.208, 20.577], [9.627, 9.635, 20.153], [1.505, 4.315, 24.566], [8.024, 4.314, 20.591], [9.522, 6.066, 22.801], [0.333, 8.053, 20.957], [2.679, 6.246, 16.972], [0.58, 1.918, 18.667], [5.306, 2.651, 13.153], [3.938, 7.528, 17.279], [8.206, 1.661, 15.99], [7.925, 10.404, 15.121], [8.918, 9.52, 18.251], [10.181, 6.615, 15.434], [0.996, 9.568, 19.017], [5.566, 5.667, 13.32], [6.356, 8.778, 18.634], [3.933, 9.648, 19.298], [3.102, 2.986, 19.137], [1.117, 6.66, 18.017], [7.458, 8.855, 16.163], [3.538, 4.518, 16.969], [6.748, 2.466, 17.151], [5.914, 3.692, 15.779], [6.188, 4.038, 14.003], [4.523, 4.455, 19.393], [6.505, 10.488, 13.833], [1.243, 0.086, 17.376], [0.744, 9.768, 14.212], [2.175, 7.22, 11.547]]}, "structure_after_r2SCAN": {"cell_angstrom": [10.5, 10.5, 30.0], "elements": "O O Si O O Si O Si Si O O O Si O O O O O O O O O O Si O O O O O Si Si O Si Si O O O O Si O O O O Si Si O Si Si Si O O Si Si O Si O O O Si O O O Si O Si O O Si O O O Si O O Hf O O O Hf O Hf O O O O O O Hf O O Hf O O O O O Hf O Hf O Hf O Hf O Hf Hf O Hf Hf Hf O Hf O O Hf O O Hf O Hf O Hf O O O O O O O O Hf Hf O Hf O O O O Hf O Hf O O O O Nb O O O O Sn O O O O O O O O O O Sn O Nb Sn O Sn Sn Sn", "tags": "1011100100000111101111000110011001011110001000101000001011010010000110101212212112111221121111211222112222122221212121221122122111121112222112121111111111111111111111111", "positions_angstrom": [[6.737, 6.78, 11.235], [4.267, 9.809, 8.991], [2.823, 2.63, 10.581], [1.779, 0.851, 13.414], [5.77, 1.006, 17.415], [1.011, 0.326, 6.943], [6.202, 9.382, 7.07], [6.17, 9.715, 12.461], [4.406, 6.244, 7.412], [1.91, 1.123, 5.842], [3.037, 5.492, 7.803], [6.726, 3.792, 5.383], [10.164, 8.204, 6.831], [1.154, 6.459, 10.064], [5.171, 0.288, 11.721], [4.479, 2.648, 10.664], [9.122, 3.769, 11.392], [7.624, 4.59, 7.801], [2.296, 9.052, 10.668], [1.926, 5.911, 12.896], [10.044, 5.566, 13.27], [2.183, 3.761, 9.599], [8.337, 10.475, 8.061], [10.288, 6.881, 9.372], [7.386, 8.302, 9.109], [0.047, 2.965, 13.484], [7.457, 9.233, 11.565], [5.408, 3.419, 7.664], [9.9, 5.67, 8.366], [0.793, 6.5, 14.004], [5.389, 6.894, 12.124], [10.489, 1.35, 7.649], [3.357, 1.663, 6.369], [9.535, 4.106, 12.933], [8.288, 2.269, 6.729], [2.408, 3.09, 14.722], [2.511, 1.094, 10.231], [7.083, 1.969, 11.449], [7.729, 7.909, 10.624], [9.252, 4.658, 5.879], [2.946, 2.609, 7.65], [0.332, 9.541, 6.218], [4.09, 6.682, 11.241], [2.288, 4.052, 7.978], [7.985, 3.82, 6.41], [8.599, 2.178, 9.365], [7.966, 3.002, 10.569], [4.647, 9.438, 7.45], [2.742, 10.136, 9.562], [0.233, 6.815, 6.196], [1.908, 10.267, 8.168], [6.268, 4.406, 8.654], [8.918, 1.454, 7.967], [4.84, 5.424, 6.046], [1.619, 2.472, 13.434], [10.433, 8.205, 8.445], [0.933, 8.067, 13.22], [6.782, 4.03, 10.118], [7.622, 9.087, 7.724], [9.208, 7.254, 10.555], [4.16, 0.255, 6.596], [5.475, 5.844, 8.621], [7.813, 8.746, 17.629], [4.175, 7.852, 7.202], [10.364, 5.351, 6.834], [8.543, 8.26, 6.671], [1.026, 4.237, 6.977], [5.475, 1.878, 11.68], [2.27, 2.982, 12.055], [4.233, 2.712, 5.452], [2.108, 6.502, 15.202], [5.255, 3.833, 6.068], [8.197, 7.172, 17.828], [6.885, 1.053, 24.451], [7.242, 2.806, 20.378], [6.888, 4.552, 24.461], [1.634, 1.051, 24.452], [5.348, 8.363, 12.838], [2.929, 9.793, 24.083], [8.02, 3.941, 13.664], [7.913, 6.437, 19.973], [9.655, 2.8, 22.692], [5.724, 1.153, 20.632], [1.392, 9.346, 15.9], [3.024, 1.208, 20.531], [9.326, 8.052, 24.504], [6.933, 6.299, 22.499], [9.841, 6.064, 17.135], [5.632, 8.194, 20.909], [6.93, 9.802, 22.494], [1.288, 6.49, 20.078], [5.97, 6.216, 19.098], [0.714, 4.335, 16.972], [9.474, 10.266, 13.813], [6.934, 2.809, 22.497], [8.263, 0.695, 20.518], [9.765, 2.812, 17.215], [1.682, 6.297, 22.499], [2.932, 2.796, 24.085], [6.886, 8.054, 24.453], [6.72, 9.84, 20.409], [8.265, 2.396, 18.531], [8.181, 9.799, 24.078], [4.402, 9.795, 22.692], [0.268, 1.05, 22.978], [8.182, 2.798, 24.082], [0.522, 1.639, 16.081], [8.182, 6.299, 24.084], [2.93, 6.294, 24.087], [0.267, 8.049, 22.978], [4.075, 8.046, 24.51], [4.408, 1.331, 18.873], [4.08, 4.545, 24.511], [5.528, 4.166, 20.939], [5.516, 8.047, 22.982], [3.013, 1.292, 17.281], [4.404, 6.297, 22.699], [2.32, 3.161, 16.659], [1.633, 8.046, 24.454], [0.27, 4.55, 22.982], [1.027, 4.552, 20.702], [2.321, 9.812, 20.538], [9.326, 1.047, 24.503], [9.653, 9.801, 22.686], [2.931, 7.93, 20.443], [4.074, 1.041, 24.505], [1.684, 2.806, 22.498], [9.852, 6.222, 19.39], [8.637, 4.448, 16.884], [0.486, 0.884, 20.893], [4.569, 7.84, 19.184], [5.521, 4.549, 22.986], [3.246, 6.032, 19.123], [1.602, 2.636, 20.312], [5.847, 3.178, 18.717], [4.406, 2.799, 22.698], [1.68, 9.797, 22.496], [9.329, 4.548, 24.505], [5.515, 1.047, 22.98], [8.312, 8.44, 20.487], [9.735, 9.862, 20.056], [1.637, 4.549, 24.46], [8.123, 4.531, 20.453], [9.654, 6.299, 22.695], [0.468, 8.3, 20.853], [2.781, 6.43, 16.882], [0.697, 2.181, 18.555], [5.314, 2.706, 13.115], [4.024, 7.728, 17.183], [8.277, 1.803, 15.884], [8.017, 10.547, 15.005], [9.024, 9.728, 18.147], [10.25, 6.765, 15.36], [1.102, 9.801, 18.911], [5.566, 5.742, 13.317], [6.471, 8.977, 18.538], [4.066, 9.859, 19.237], [3.22, 3.196, 19.06], [1.217, 6.845, 17.921], [7.579, 9.002, 16.063], [3.615, 4.692, 16.902], [6.839, 2.606, 17.059], [5.956, 3.805, 15.726], [6.206, 4.106, 13.942], [4.647, 4.669, 19.269], [6.547, 10.561, 13.78], [1.32, 0.246, 17.237], [0.821, 9.823, 14.093], [2.214, 7.233, 11.483]]}, "run_times": ["melt and quench of 2 cells with the learned potential PET-MAD, 64 runs (169 atoms): 3,264 to 5,570 s each on 4 vCPUs (AMD EPYC, Intel Xeon).", "r²SCAN relaxation, 126 runs (169 atoms): 157 to 1,310 s each on 16 vCPUs (AMD EPYC, Intel Xeon).", "HSE06 single point, 3 runs (169 atoms): 434 to 859 s each on 16 vCPUs (AMD EPYC, Intel Xeon)."]}